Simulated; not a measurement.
{"formula": "Sr2SnSe4", "space_group": "Ama2", "property": "refractive index and optical absorption", "method": {"name": "r²SCAN+rVV10 by independent particles, moved to HSE06's gap, without excitons, local fields, phonons or spin–orbit coupling", "program": "dft", "known_error": "In our tests on 54 crystals with direct gaps over 1.2 eV, it missed the refractive index measured below the gap by 3% on average, while Abbe numbers were about a quarter too high, and absorption near the edge was often only half the measured."}, "notes": ["The onsets share the error of HSE06's gap. In our tests on 150 semiconductors to which it gave 1 to 4 eV, HSE06 missed the measured gap by 0.3 eV on average, and was up to about 1 eV too narrow in ionic ones.", "The remaining notes are on the crystal's structure and ground state.", "The gap in r²SCAN+rVV10 is typically 20 to 30% too narrow, by our tests."], "caution": "Some of these results are doubtful; see the notes after them.", "structure": {"cell": {"a": 10.462, "b": 10.672, "c": 7.55}, "sites": [["Sr", "4a", 0, 0, 0], ["Sr", "4b", 0.25, 0.1947, 0.4573], ["Sn", "4b", 0.25, 0.2762, 0.9722], ["Se", "4b", 0.25, 0.0655, 0.8095], ["Se", "4b", 0.25, 0.441, 0.7324], ["Se", "8c", 0.052, 0.2753, 0.1654]], "relaxed_in": "r²SCAN+rVV10", "starting_structure": "a calculated one, made by putting other elements into a structure from the Materials Project or the Crystallography Open Database and relaxing it with the learned potential PET-OMat"}, "values": {"refractive_index_at_long_wavelengths": 2.42, "electronic_permittivity": 5.86, "refractive_index_at_589_nm": 2.62, "refractive_index_at_589_nm_by_polarisation": {"along a": 2.61, "along b": 2.57, "along c": 2.67}, "birefringence_at_long_wavelengths": 0.082, "birefringence_at_589_nm": 0.1, "abbe_number": 8.2, "onset_of_direct_absorption_at_1_per_μm_eV": 2.95, "onset_above_band_gap_eV": 0.07, "onset_of_direct_absorption_at_10_per_μm_eV": 3.2, "direct_absorption_at_589_nm_per_μm": 0, "efficiency_of_an_ideal_solar_cell_0.5_μm_thick_by_direct_absorption_percent": 5.2}, "ground_state": {"method": "r²SCAN+rVV10", "program": "dft", "energy_above_hull_meV_per_atom": 13, "magnetic_order": "none"}, "notes_on_the_results": {"notes": ["Every transition is moved up by 0.45 eV, which makes the least direct gap 2.90 eV, as in HSE06. The band gap in HSE06 is 2.88 eV, and without phonons nothing is absorbed between the two.", "The transition across r²SCAN+rVV10's least direct gap, at Γ, is allowed: its Kane energy 2|p|²/m is 2.20 eV, as a mean over polarisations (0.00 along a, 6.6 along b and 0.00 along c). Another strong transition lies only 0.09 eV higher, and isn't counted.", "Some polarisation reaches 1 per μm at 2.91 eV, and at 3.01 eV all of them do, a spread of 0.10 eV. By axis, it is first reached at 2.96 eV along a, 2.91 eV along b and 3.01 eV along c.", "Up to 10 eV, the mean ε₂, smoothed by 0.1 eV, has peaks of 7.8 at 3.5 eV and 10 at 6.0 eV.", "Sunlight (AM1.5G) offers 2.6 mA/cm² above the band gap of 2.88 eV, of which a film 500 nm thick on a mirror, with no reflection at its front, absorbs 2.2. With only the radiative loss of a perfect absorber with that gap, a film's efficiency would be 5.2%.", "Spin–orbit coupling, which is left out, narrows the least direct gap by 0.13 eV, and may move the onsets by as much.", "The remaining notes are on the crystal's structure and ground state.", "Learned potentials relaxed some other structures of this formula and put them higher, and DFT didn't calculate them, so one may still be lower."]}, "run_times": {"this_property": ["HSE06 single point with band energies (14 atoms, 32 k-points, bands at 2 k-points): 34 s on 16 vCPUs (AMD EPYC).", "r²SCAN+rVV10 single point with independent-particle optics (14 atoms, 48 k-points, 24-point k-mesh for the optics, 192 bands, k·p interpolation between the k-points): 4.2 min on 4 vCPUs (Intel Xeon).", "r²SCAN+rVV10 single point with independent-particle optics (14 atoms, 48 k-points, 1 k-point for the optics, 47 empty bands): 2.0 min on 4 vCPUs (Intel Xeon).", "Together these used 34 vCPU-minutes."]}}